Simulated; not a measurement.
{"formula": "Sr2Zn2GeSi", "space_group": "P-6m2", "property": "orbital make-up of the electronic states", "method": {"name": "r²SCAN, with Löwdin's projections of the states", "program": "our DFT code", "known_error": "In our tests on 61 crystals, our DFT code and VASP agreed within 0.05 eV on a centre and 1 point on a share nine times in ten, but another choice of orbitals often changes a share by 10 to 60% of itself, and typically moves a centre by 0.1 eV, or by 0.3 for an early metal's d and 0.7 for a metal's p."}, "notes": ["Our DFT code projects the states on free atoms' orbitals, made orthogonal by Löwdin's method, and our own script averages over energy, so counts and shares are approximate.", "A shell's centre is the mean energy of the middle 80% of its filled states, over all its element's atoms, and its marks are the means around their 10% and 90% points. Its count includes its share of the bonds, so a formally empty shell has one too.", "In our tests against measurement (in arXiv:1505.05245 and arXiv:2007.11150), r²SCAN put the d states of Zn and Cd 1.6 to 3.2 eV too high.", "Energies are from the Fermi level, and states are counted down to −17 eV. A shell may have gaps between its marks, so its centre is a mean and needn't be a level. Weight in a distant band can pull a mark far out, and the centre too.", "Densities of states are of both spins, and are converged to about 5%, except beside narrow peaks and in dips. Those at the Fermi level are averaged over about 0.1 eV, so beside a steep edge they take in its tail.", "The rest of the states lies in shells that aren't named, such as most elements' outer s, or in no orbital, as between the atoms. Most metals' empty p shells aren't projected on, so their neighbours' counts and shares take in part of that weight.", "The empty d shell of Sr is projected on for the shares, and not for the counts.", "The d shell of Sr is wide enough to take in part of the neighbours' states, so its weight at the Fermi level can be too high."], "values": {"filled_shells": {"Zn 3d": {"electrons_per_atom": 10.0, "centre_eV": -7.65, "lower_mark_eV": -7.9, "upper_mark_eV": -7.3}, "Ge 4s": {"electrons_per_atom": 1.7, "centre_eV": -8.5, "lower_mark_eV": -9.7, "upper_mark_eV": -4.4}, "Ge 4p": {"electrons_per_atom": 4.3, "centre_eV": -2.12, "lower_mark_eV": -5.0, "upper_mark_eV": -0.9}, "Si 3p": {"electrons_per_atom": 4.2, "centre_eV": -2.12, "lower_mark_eV": -5.0, "upper_mark_eV": -0.9}}, "states_at_the_fermi_level_per_eV_per_atom": 0.16, "mean_states_per_eV_per_atom_in_ranges_from_the_fermi_level": {"−1.5 to 0 eV": 0.46, "−0.3 to 0 eV": 0.086, "0 to 0.3 eV": 0.27, "0 to 1.5 eV": 0.37}, "shares_at_the_fermi_level_percent": {"Sr 4d": 56, "Ge 4p": 15, "Si 3p": 9, "Zn 3d": 1, "the rest": 20}, "states_at_the_fermi_level_per_eV_per_atom_of_its_element": {"Sr 4d": 0.27, "Zn 3d": 0.004, "Ge 4s": 0.001, "Ge 4p": 0.14, "Si 3p": 0.082}}, "structure": {"cell": {"a": 4.307, "c": 9.013}, "sites": [["Sr", "2g", 0, 0, 0.249], ["Zn", "1c", "1/3", "2/3", 0], ["Zn", "1f", "2/3", "1/3", 0.5], ["Ge", "1d", "1/3", "2/3", 0.5], ["Si", "1e", "2/3", "1/3", 0]], "relaxed_in": "r²SCAN", "starting_structure": "a calculated one from the Open Quantum Materials Database"}, "ground_state": {"method": "r²SCAN", "program": "our DFT code", "energy_above_hull_meV_per_atom": 1, "magnetic_order": "none"}, "notes_on_the_results": {"notes": ["Within 1.5 eV of the Fermi level the density of states, per eV and atom and averaged over about 0.1 eV, is highest (1.21) at −1.10 eV. It stays above half of that from −1.73 to −0.93 eV, which reaches beyond those 1.5 eV. Within 1.5 eV of the Fermi level it is lowest (0.074) at −0.15 eV."]}, "run_times": {"this_property": ["Our DFT code, r²SCAN single point with density of states, 2 runs (6 atoms, 400 k-points, 2,592-point k-mesh for the density of states): 44 to 49 s each on 4 vCPUs (AMD EPYC).", "Of these, the runs added for the analysis of the shells (methods run: r²SCAN) used 2.9 vCPU-minutes.", "Of these, the runs added for the analysis of the Fermi level (methods run: r²SCAN) used 3.3 vCPU-minutes.", "A calculation may also rest on runs that weren't added for it."]}}